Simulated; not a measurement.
{"reaction": "[GeF(OH)₄]⁻ + HF ⇌ [GeF₂(OH)₃]⁻ + H₂O", "what": "Exchange of hydroxide, oxide or water for HF, to give Ge(IV) with 2 × fluoride, at a net charge of −1", "ligand": {"name": "fluoride", "as_a_neutral_molecule": "HF", "SMILES_without_its_movable_protons,_and_with_its_donors_numbered": "[F-:1]"}, "about": "An equilibrium in water at 25 °C and infinite dilution, of the sort that decides what wet etches, cleans and polishes dissolve and keep in solution. A complex here has one central atom, and is given in its lowest form found, with whatever number of bound waters that has. Ions and ligands are crossed to fill series, so many of these species would really precipitate, polymerise or react further, or form too slowly to be seen, and none of that is considered.", "series": ["Exchange of hydroxide, oxide or water for HF, to give M(IV) with 2 × fluoride, at a net charge of −1", "Exchange of hydroxide, oxide or water for L, with a charge of 0, to give Ge(IV) with 2 × L, at a net charge of −1", "Exchange of hydroxide, oxide or water for HF, to give Ge(IV) with n × fluoride, at a net charge of −1", "Exchange of hydroxide, oxide or water for HF, to give Ge(IV) with 2 × fluoride, at a net charge of q"], "method": {"solvent": "There are two models of the water, both inside a continuum. The fuller one gives each solute 12 explicit outer waters, beyond any that are bound to its centre. The other has no outer waters. The continuum has no hydrogen bonds, and hydrates small or highly charged ions too weakly, so without outer waters a reaction that neutralises charge is often too favourable by many powers of ten.", "structures": "The learned potential OrbMol-v2, with a cheap continuum and corrections from DFT, searched the number of bound waters, the donors, the protons' places, the shape and the conformation. The lowest forms were then relaxed in B3LYP-D4 by PySCF, in C-PCM water with SMD's radii, with def2-SVP on H to F, def2-TZVP on heavier atoms (less the main groups' f functions), and diffuse functions on N, chalcogens and halogens. They were ranked by their free energy in ωB97M-V, the main method, less 8 kJ/mol for each bound water, which is our estimate of its gain from outer waters. The lowest was given outer waters, as were any close second and any likely form with one or two more bound waters, which may last only among outer ones. The lowest of those was then taken, by that method and the potential's vibrations, or by DFT's own where those were in doubt. It's used in every method. The model with no outer waters uses the form from which that cluster was begun, which needn't be its own lowest. Except under its clusters, a species is described below as it is with no outer waters.", "outer_waters": "The learned potential searched about 250 arrangements of the outer waters on that form, and B3LYP-D4 relaxed the whole of the likeliest cluster in which the solute keeps its protons and ligands. Its vibrations are from one-sided differences of DFT's forces, less the potential's estimate of their anharmonic error. A solute X has the chemical potential of X(H₂O)₁₂, less that of (H₂O)₁₂ at a twelfth of the liquid's concentration. One minimum so stands for the liquid's many arrangements. Bound waters may come off as it relaxes, which leaves more than 12 outer ones, and those further ones are subtracted at water's own chemical potential. The solute's conformation isn't searched again among the waters, so it may keep an inner hydrogen bond that they would really open. A free ligand, or an ion with only water's ligands, usually has the mean of two or three independent searches. Any CCSD(T) value with outer waters is ωB97M-V's, plus what CCSD(T) changes in the reaction without them, in which each proton is for this counted as H₃O⁺ less H₂O. There is none if a species has another form among the waters.", "free_energies": "All methods share the terms for nuclear motion: a rigid rotor with B3LYP-D4's unscaled harmonic vibrations, from differences of its forces, with Grimme's free-rotor entropy for modes under about 100 cm⁻¹. Small imaginary wavenumbers, which waters' nearly free turns often give, count as real. The terms include the spin's multiplicity and the symmetry number, which for a complex and its clusters is that of its donors on the nearest ideal polyhedron, halved if it's chiral and its ligand isn't. A linear complex has the whole molecule's, if that is larger. Other forms, conformers and orbital degeneracy aren't counted. Solutes are at 1 mol/L, and water is the pure liquid.", "energies": "Final energies are single points by PySCF, in the def2-TZVPD basis with density fitting, in SMD's continuum of water at 25 °C, with SMD18's radii for Br and I and at least 2 Å for each metal. Elements past Kr have def2's scalar-relativistic core potentials, and there is no other relativity, no spin–orbit coupling and no counterpoise correction. The second continuum is C-PCM, with 1.2 times the van der Waals radii (1.32 Å for H, and at least 2.4 Å for metals) and no surface tensions. The values in a vacuum are on the same structures. There most ions with two or more negative charges don't bind their last electrons, which only the basis holds in. CCSD(T) is a composite estimate of its basis limit in a vacuum, with ωB97M-V's solvation energy added: Hartree–Fock in quadruple zeta, MP2's correlation extrapolated from triple and quadruple zeta (both by PySCF), and Psi4's DLPNO-CCSD(T) less its local MP2 in triple zeta, with its normal cut-offs, but for a tight one on pairs and looser ones on triples. The bases are jun-cc-pV(n+d)Z for H, B to F and Al to Cl, cc-pwCVnZ for the d block, and aug-cc-pwCVnZ less its highest diffuse shell for the heavier p block, with core potentials from Cu on. The d block's outer cores and the heavier p block's d shells are correlated, and other cores are frozen. On 14 small reactions of ours, the local approximation was 0.014 eV (0.6% of their mean size) from canonical CCSD(T) on average, and at most 0.04 eV (3%), and bound every complex a little too weakly.", "water": "With outer waters, a water molecule's chemical potential is the step from (H₂O)₁₂ to (H₂O)₁₃, by the means of about 16 searches of each. Without them, it's that of one molecule in the continuum, at 55.34 mol/L.", "properties": "Charges, spins and Wiberg's bond orders are of ωB97M-V's orbitals in SMD, in intrinsic atomic orbitals that are built on the free atoms' Hartree–Fock orbitals. The frontier levels are that calculation's too, where the lowest empty one is often a diffuse state, and the dipole is about the centre of mass.", "tests": "Of 464 species that were searched again with twice the starts, 13 came out over 14 kJ/mol lower with outer waters, which is 2.5 powers of ten in a constant, and 13 as much higher. The largest fall was 25 kJ/mol. Of 925 searches of outer waters on ions that had several, 1 ended over 25 kJ/mol above their middle one, or the lower of two. Such a stray is left out, but wouldn't be noticed in a complex with a ligand, which nearly always has only one. In 189 reactions with no outer waters, ωB97M-V/def2-QZVPPD was 2.9 kJ/mol from the main method on average (4.2% of their free energies' mean size). In 189 reactions with no outer waters, ωB97M-V by Psi4 was 0.9 kJ/mol from the main method on average (1.3% of their free energies' mean size).", "runs": "The runs below include those on rival forms, whose warnings needn't apply to the forms that are used."}, "results": [{"model": "with 12 outer waters", "equation": "[GeF(OH)₄]⁻ + HF ⇌ [GeF₂(OH)₃]⁻ + H₂O", "known_error": "We found too few measured constants of this sort to check it. As a rough guide, this is the check of our binding constants. Against 553 binding constants that were measured, or follow from measured constants, ωB97M-V's values with 12 outer waters were 2.5 powers of ten off on average (50% of their mean size), with a mean error of +1.8.", "scatter": "Independent searches of one solute's outer waters scatter by about 6 kJ/mol, which here is a standard deviation of about 1.5 in the value.", "log₁₀ K of exchange": {"ωB97M-V": 5.2, "PBE0-D3(BJ)": 4.7, "r²SCAN-D4": 3.6, "CCSD(T)": 4.7}, "agreement": "The 4 methods agree in sign, and span 1.6, or 31% of ωB97M-V's value. They share the structures and the model of the water, whose errors aren't in that spread."}, {"model": "with no outer waters", "equation": "[GeF(OH)₄]⁻ + HF ⇌ [GeF₂(OH)₃]⁻ + H₂O", "known_error": "We found too few measured constants of this sort to check it. As a rough guide, this is the check of our binding constants. Against 553 binding constants that were measured, or follow from measured constants, ωB97M-V's values with no outer waters were 9.3 powers of ten off on average (185% of their mean size), with a mean error of +9.3.", "log₁₀ K of exchange": {"ωB97M-V": 9.7, "PBE0-D3(BJ)": 9.6, "r²SCAN-D4": 10.0, "LC-ωPBE-D3(BJ)": 10.0, "CCSD(T)": 9.3}, "agreement": "The 5 methods agree in sign, and span 0.7, or 7% of ωB97M-V's value. They share the structures and the model of the water, whose errors aren't in that spread.", "in_another_continuum": {"ωB97M-V in C-PCM": 10.3}}], "free_energy's_parts_kJ_per_mol": {"ωB97M-V energy in a vacuum": -87.5, "ωB97M-V SMD solvation": 20.8, "B3LYP-D4 nuclear motion, with spin and symmetry": 11.2, "total with no outer waters": -55.6, "ωB97M-V change to the model with outer waters": 26.1, "total with 12 outer waters": -29.5}, "species": [{"species": "[GeF(OH)₄]⁻", "spin": "singlet", "coordination_number": 5, "shape": "trigonal bipyramidal", "opposite_each_other": ["F and OH"], "bonds_to_the_centre": [{"donor": "F", "B3LYP-D4_lengths_Å": [1.864], "ωB97M-V_bond_orders": [0.47]}, {"donor": "OH", "B3LYP-D4_lengths_Å": [1.814, 1.818, 1.818, 1.887], "ωB97M-V_bond_orders": [0.7, 0.69, 0.69, 0.59]}], "ωB97M-V_charges_e": {"Ge": 1.75, "F": -0.67, "OH, on average": -0.52}, "most_positive_proton": {"on": "O", "ωB97M-V_charge_e": 0.399, "B3LYP-D4_bond_length_Å": 0.97}, "ωB97M-V_levels_eV": {"highest filled": -10.603, "lowest empty": 0.686}, "ωB97M-V_dipole_D": 7.43, "ωB97M-V_SMD_solvation_energy_kJ_per_mol": -304.4, "CCSD_T1_diagnostic": 0.0137, "B3LYP-D4_zero_point_energy_kJ_per_mol": 148.5, "symmetry_number": 3, "searched": {"relaxations by the learned potential": 264, "constitutions ranked by DFT": 6, "forms that DFT began to relax": 6}, "its_clusters_with_outer_waters": [{"hydrogen_bonds_given_to_the_outer_waters": 4, "hydrogen_bonds_taken_from_them": 6, "ωB97M-V_charge_on_them_e": -0.23, "B3LYP-D4_bonds_to_the_centre_Å": {"F": [1.889], "OH": [1.793, 1.804, 1.823, 1.891]}, "ωB97M-V_chemical_potential_less_that_with_no_outer_waters_kJ_per_mol": 5.4}]}, {"species": "HF", "spin": "singlet", "most_positive_proton": {"on": "F", "ωB97M-V_charge_e": 0.511, "B3LYP-D4_bond_length_Å": 0.936}, "ωB97M-V_most_negative_donor's_charge_e": -0.51, "ωB97M-V_levels_eV": {"highest filled": -14.327, "lowest empty": 2.126}, "ωB97M-V_dipole_D": 2.17, "ωB97M-V_SMD_solvation_energy_kJ_per_mol": -17.9, "CCSD_T1_diagnostic": 0.01, "B3LYP-D4_zero_point_energy_kJ_per_mol": 23.4, "symmetry_number": 1, "searched": {"relaxations by the learned potential": 88, "constitutions ranked by DFT": 1, "forms that DFT began to relax": 1}, "its_clusters_with_outer_waters": [{"hydrogen_bonds_given_to_the_outer_waters": 1, "hydrogen_bonds_taken_from_them": 2, "ωB97M-V_charge_on_them_e": 0.17, "ωB97M-V_chemical_potential_less_that_with_no_outer_waters_kJ_per_mol": -12.1}, {"hydrogen_bonds_given_to_the_outer_waters": 1, "hydrogen_bonds_taken_from_them": 1, "ωB97M-V_charge_on_them_e": 0.16, "ωB97M-V_chemical_potential_less_that_with_no_outer_waters_kJ_per_mol": -9.1}, {"hydrogen_bonds_given_to_the_outer_waters": 1, "hydrogen_bonds_taken_from_them": 2, "ωB97M-V_charge_on_them_e": 0.17, "ωB97M-V_chemical_potential_less_that_with_no_outer_waters_kJ_per_mol": -8.6}]}, {"species": "[GeF₂(OH)₃]⁻", "spin": "singlet", "coordination_number": 5, "shape": "trigonal bipyramidal", "opposite_each_other": ["F and F"], "bonds_to_the_centre": [{"donor": "F", "B3LYP-D4_lengths_Å": [1.838, 1.884], "ωB97M-V_bond_orders": [0.49, 0.46]}, {"donor": "OH", "B3LYP-D4_lengths_Å": [1.803, 1.803, 1.803], "ωB97M-V_bond_orders": [0.72, 0.72, 0.72]}], "ωB97M-V_charges_e": {"Ge": 1.8, "F, on average": -0.66, "OH, on average": -0.49}, "most_positive_proton": {"on": "O", "ωB97M-V_charge_e": 0.404, "B3LYP-D4_bond_length_Å": 0.97}, "ωB97M-V_levels_eV": {"highest filled": -11.155, "lowest empty": 0.703}, "ωB97M-V_dipole_D": 5.33, "ωB97M-V_SMD_solvation_energy_kJ_per_mol": -270.7, "CCSD_T1_diagnostic": 0.0134, "B3LYP-D4_zero_point_energy_kJ_per_mol": 118.9, "symmetry_number": 6, "searched": {"relaxations by the learned potential": 264, "constitutions ranked by DFT": 7, "forms that DFT began to relax": 4}, "B3LYP-D4_harmonic_wavenumbers_cm⁻¹": "144 146 267 269 269 298 298 340 353 360 440 533 632 666 666 934 936 969 3788 3788 3790", "B3LYP-D4_atoms_Å": "Ge 0.000 0.000 0.000; F 1.340 0.387 1.267; F -1.306 -0.377 -1.237; O -1.070 1.257 0.724; O -0.088 -1.702 0.586; O 1.120 0.435 -1.344; H -0.617 1.662 1.481; H 0.558 -1.827 1.299; H 1.974 0.706 -0.974", "its_clusters_with_outer_waters": [{"hydrogen_bonds_given_to_the_outer_waters": 2, "hydrogen_bonds_taken_from_them": 5, "ωB97M-V_charge_on_them_e": -0.18, "B3LYP-D4_bonds_to_the_centre_Å": {"F": [1.855, 1.896], "OH": [1.79, 1.794, 1.802]}, "ωB97M-V_chemical_potential_less_that_with_no_outer_waters_kJ_per_mol": 12.6}], "the_first_cluster's_B3LYP-D4_atoms_Å": "Ge 0.000 0.000 0.000; F 1.413 0.266 1.236; F -1.486 -0.179 -1.096; O -1.133 0.638 1.248; O 0.352 -1.756 -0.092; O 0.781 1.083 -1.192; H -0.633 0.889 2.041; H 1.332 -1.890 -0.114; H 1.771 1.035 -1.121; O 5.121 1.604 0.808; H 6.041 1.324 0.686; H 4.736 0.956 1.450; O 4.480 0.650 -3.736; H 4.477 1.507 -4.189; H 3.732 0.136 -4.147; O -0.340 -3.280 -2.264; H -0.987 -2.739 -2.774; H -0.162 -2.736 -1.456; O 3.472 0.689 -1.199; H 4.107 1.084 -0.555; H 3.886 0.753 -2.095; O -1.303 -5.772 -1.624; H -0.952 -4.879 -1.862; H -0.726 -6.395 -2.090; O 2.388 -0.772 -4.699; H 2.340 -1.575 -4.124; H 1.626 -0.209 -4.421; O -2.115 -1.464 -3.391; H -1.960 -0.924 -2.586; H -3.038 -1.752 -3.326; O 3.051 -1.926 -0.610; H 3.269 -0.973 -0.795; H 3.732 -2.241 0.001; O 3.797 -0.218 2.365; H 3.704 0.004 3.303; H 2.901 -0.089 1.980; O 2.303 -2.999 -3.075; H 2.662 -2.683 -2.216; H 1.347 -3.146 -2.884; O 0.322 0.883 -3.868; H 0.472 1.776 -4.212; H 0.447 0.964 -2.888; O -2.916 2.597 0.419; H -2.281 1.915 0.738; H -3.109 3.135 1.201"}], "run_times": ["a search by a learned potential (OrbMol-v2, with a cheap continuum), with single points by B3LYP-D4 in C-PCM water in PySCF, 4 runs (2 to 10 atoms): 18 to 58 s each on 8 vCPUs (AMD EPYC, Intel Xeon).", "relaxation of the likeliest forms by B3LYP-D4 in C-PCM water, in PySCF, 4 runs (2 to 10 atoms): 16 to 181 s each on 4 vCPUs (AMD EPYC).", "a search by a learned potential (OrbMol-v2, with a cheap continuum), with single points and forces by B3LYP-D4 in C-PCM water in PySCF, 2 runs (12 to 13 atoms): 104 to 105 s each on 8 vCPUs (AMD EPYC).", "vibrations by B3LYP-D4 in C-PCM water, in PySCF, 4 runs (2 to 10 atoms): 5 to 191 s each on 4 vCPUs (AMD EPYC, Intel Xeon).", "def2-TZVPD single points in PySCF, in four functionals in SMD water, and in ωB97M-V also in C-PCM and a vacuum, 8 runs (2 to 10 atoms): 9 to 147 s each on 4 vCPUs (AMD EPYC).", "a search for forms with more bound waters by a learned potential (OrbMol-v2, with a cheap continuum), with single points by B3LYP-D4 in C-PCM water in PySCF, 2 runs (12 to 13 atoms): 22 to 34 s each on 8 vCPUs (AMD EPYC).", "a search of outer waters by a learned potential (OrbMol-v2, with a cheap continuum), 5 runs (38 to 46 atoms): 374 to 795 s each on 32 vCPUs (AMD EPYC, Intel Xeon).", "relaxation with outer waters by B3LYP-D4 in C-PCM water, in PySCF, 5 runs (38 to 46 atoms): 313 to 584 s each on 16 vCPUs (AMD EPYC, Intel Xeon).", "vibrations with outer waters by B3LYP-D4 in C-PCM water, in PySCF, 6 runs (38 to 46 atoms): 856 to 2,164 s each on 32 vCPUs (AMD EPYC, Intel Xeon).", "def2-TZVPD single points in PySCF, in three functionals in SMD water, 2 runs (45 to 46 atoms): 693 to 729 s each on 16 vCPUs (AMD EPYC, Intel Xeon).", "def2-TZVPD single points in PySCF, in three functionals in SMD water, 3 runs (38 atoms): 551 to 857 s each on 8 vCPUs (AMD EPYC, Intel Xeon)."]}